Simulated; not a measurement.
{"formula": "CsMgTiBr6", "space_group": "C2", "property": "effective masses", "method": {"name": "r²SCAN+U+rVV10 without spin–orbit coupling or phonons, as the bare bands' conductivity masses, averaged over each edge's carriers at 300 K", "program": "The DFT code and BoltzTraP2 26.3.1"}, "notes": ["A carrier's mass is the harmonic mean over directions.", "The distance to the next band is the least at one k-point, among the states within 0.1 eV of the edge.", "A density-of-states mass is that of one band with both spins which would hold as many carriers.", "The moments are held in their order, which a real crystal may have lost at 300 K. Another order, even of nearly the same energy, can halve or double a heavy mass.", "Values are capped at 50 mₑ. A heavier mass is only rough, and the interpolation's noise can make it far too light.", "These masses can depend strongly on the U, and with the same U two codes differed by a quarter in one of our tests. Real carriers in such a crystal may hop as small polarons, which are left out.", "Coordinates of k are in the reciprocal axes of the conventional cell.", "The remaining notes are on the crystal's structure and ground state.", "The crystal's structure is within 0.1 Å of space group P312.", "In our tests on five chlorides and bromides, the gap in r²SCAN with a U was up to 1.5 eV too narrow.", "r²SCAN+U+rVV10 can choose the wrong magnetic order, or give one to a crystal that really has none.", "A U can give moments to a compound with one d electron that really has none, as it does the metal SrVO₃, and VO₂, whose ions really pair.", "With a U, an order of the d orbitals can distort a crystal far more than it really does."], "caution": "Some of these results are doubtful; see the notes after them.", "structure": {"cell": {"a": 6.791, "b": 11.723, "c": 8.117, "beta": 90.33}, "sites": [["Cs", "2a", 0, 0, 0], ["Mg", "2b", 0, 0.3304, 0.5], ["Ti", "2b", 0, 0.6669, 0.5], ["Br", "4c", 0.1356, 0.5027, 0.6831], ["Br", "4c", 0.1775, 0.8154, 0.6841], ["Br", "4c", 0.1897, 0.1824, 0.6882]], "relaxed_in": "r²SCAN+U+rVV10 (U = 1.4 eV on Ti)", "starting_structure": "a calculated one from the Alexandria database"}, "values": {"electron_mass_mₑ": 12, "electron_masses_by_direction_mₑ": {"at 4° from the normal to the bc plane": 4.7, "at 4° from c": 41, "along b": "over 50"}, "electron_density_of_states_mass_mₑ": 7.9, "effective_density_of_conduction_states_at_300_K_per_cm3": 5.6e+20, "conduction_bottom_at": "zone-boundary point k = (0.5, 0.5, −0.5)", "distance_to_the_next_conduction_band_of_its_spin_eV": 0.05, "distance_to_the_conduction_bottom_of_the_other_spin_eV": 0.67, "hole_mass_mₑ": 8.1, "hole_masses_by_direction_mₑ": {"along a": 2.9, "along c": 40, "along b": "over 50"}, "hole_density_of_states_mass_mₑ": 7.2, "effective_density_of_valence_states_at_300_K_per_cm3": 4.9e+20, "valence_top_at": "near k = (0.48, 0, −0.46)", "distance_to_the_next_valence_band_of_its_spin_eV": 1.09, "distance_to_the_valence_top_of_the_other_spin_eV": 1.13}, "ground_state": {"method": "r²SCAN+U+rVV10", "program": "dft", "energy_above_hull_meV_per_atom": 51, "magnetic_order": "ferromagnetic", "kind_of_order_is_decided_in_this_method": false}, "notes_on_the_results": {"notes": ["Electrons, whose edge lies at the zone-boundary point k = (0.5, 0.5, −0.5): 4.67 mₑ at 4° from the normal to the bc plane, 40.6 at 4° from c and 87 along b, with a harmonic mean of 12.0. Their density-of-states mass, that of one band with both spins which would hold as many carriers as all their valleys do, is 7.91 mₑ. At the edge's own wavevector, the next band of its spin lies 0.12 eV higher. Among the states within 0.1 eV of the edge, that vertical distance falls to about 0.05 eV. The other spin's edge lies about 0.67 eV higher.", "The valence band comes within 0.02 eV of its top at the zone-boundary point k = (0.5, 0.5, −0.5) too.", "Holes, whose edge lies at a point near k = (0.48, 0, −0.46): 2.94 mₑ along a, 40.5 along c and 290 along b, with a harmonic mean of 8.15. Their band comes within 0.02 eV of that edge at the zone-boundary point k = (0.5, 0.5, −0.5), where the gap counts as direct. Their density-of-states mass, that of one band with both spins which would hold as many carriers as all their valleys do, is 7.21 mₑ. At the edge's own wavevector, the next band of its spin lies 1.25 eV lower. Among the states within 0.1 eV of the edge, that vertical distance falls to about 1.09 eV. The other spin's edge lies about 1.13 eV lower.", "HSE06 puts the conduction bottom near k = (0.48, 0.03, −0.48), so the electrons' masses may differ from these.", "The remaining notes are on the crystal's structure and ground state.", "The crystal's relaxation began in space group P312 with 9 atoms in the primitive cell, and didn't keep that symmetry.", "The magnetic order is undecided, since the lowest states are too close to rank with confidence.", "The gap depends on the order: in r²SCAN+U+rVV10 and on the same k-points, another state, with opposed spins and no net moment, has a gap that is 0.12 eV wider."], "on_the_method": {"known_error": "We have no test on magnets or on bands as narrow as its electrons' and holes', whose masses depend strongly on the functional and the U, and whose real carriers often hop as small polarons."}}, "run_times": {"this_property": ["r²SCAN+U+rVV10 single point with band energies, 5 runs (9 atoms, 144 k-points, spin-polarised): from 17 s (bands at 1 k-point) to 80 s (bands at 320 k-points) on 16 vCPUs (Intel Xeon), summing to 4.1 min.", "BoltzTraP2, band interpolation and Boltzmann transport (9 atoms, 3 bands, 239 irreducible k-points): 2 s on 4 vCPUs (AMD EPYC).", "Together these used 66 vCPU-minutes."]}}